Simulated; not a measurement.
{"formula": "HfZrCoSi2", "space_group": "C2/m", "property": "relaxed structure and formation energy", "method": {"name": "r²SCAN", "program": "dft", "known_error": "On magnetic metals in our tests, it missed measured formation enthalpies by 0.08 eV per atom and volumes by 2% on average. Its competing phases and elements may have used any of our builds. Put on one zero, their energies agreed within 0.13 meV per atom in nine of ten, but about one magnetic run in fifty ended in another state."}, "notes": ["A learned potential took the relaxation's first steps, and DFT finished it. No distortion of lower symmetry was looked for, except any that an order of spins or orbitals brings, so the crystal may be unstable against one.", "The values with spin–orbit coupling rest on a further run, with no atom moved and the spins started along c. All the others leave it out.", "The hull is built from a list of measured and predicted phases of these elements, in the same method. Most of those were relaxed by a learned potential and then loosely by DFT, which in a few left the potential's cell as it was.", "In our tests the cohesive energies of 22 transition metals missed by 0.4 eV per atom on average, and a compound carries its elements' errors in proportion.", "The states at the Fermi level are averaged over about 0.1 eV.", "A label such as Si1 counts that element's sites, in the structure's order.", "Our list of phases has no other structure of this formula, so none was compared.", "r²SCAN puts the magnetic metals Cr, Fe and Co too low in energy beside many of their compounds, so one that has been made can seem unstable, most of all where that element is among its competing phases. In our tests, the formation energies of CoSb, Co₂P, Zr₂Co, HfCo₂, FeGe, FeSi and Cr₃Si lay about 0.1 to 0.2 eV per atom above measured ones, but those of Pt's alloys with Cr or Fe (CrPt₃, FePt, FePt₃ and Fe₃Pt) lay about as far below.", "r²SCAN can give a metal moments that are too large, or that the real one lacks, and can choose the wrong order."], "structure": {"cell": {"a": 9.787, "b": 3.893, "c": 9.379, "beta": 118.4}, "sites": [["Hf", "4i", 0.0004, 0, 0.1734], ["Zr", "4i", 0.1872, 0, 0.6005], ["Co", "4i", 0.2744, 0, 0.1258], ["Si", "4i", 0.3563, 0, 0.9304], ["Si", "4i", 0.488, 0, 0.6247]], "relaxed_in": "r²SCAN", "before_relaxation": {"source": "a calculated one from the Open Quantum Materials Database", "space_group": "C2/m", "cell": {"a": 9.851, "b": 3.872, "c": 9.395, "beta": 118.44}, "sites": [["Hf", "4i", 0.0008, 0, 0.1737], ["Zr", "4i", 0.1882, 0, 0.6015], ["Co", "4i", 0.2765, 0, 0.1256], ["Si", "4i", 0.3574, 0, 0.9296], ["Si", "4i", 0.4877, 0, 0.6245]]}}, "values": {"formation_energy_eV_per_atom": -0.877, "energy_above_hull_meV_per_atom": 0, "cohesive_energy_eV_per_atom": 6.1, "band_gap_eV": 0.0, "states_at_fermi_level_per_eV_per_atom": 0.36, "unenhanced_sommerfeld_coefficient_mJ_per_K2_per_mol_of_atoms": 0.84, "density_g_per_cm3": 8.13, "volume_Å3_per_atom": 15.72, "magnetic_order": "antiferromagnetic", "kind_of_order_is_decided_in_this_method": true, "net_moment_μB_per_formula_unit": 0.0, "formation_energy_with_spin_orbit_eV_per_atom": -0.877, "band_gap_with_spin_orbit_eV": 0.0, "states_at_fermi_level_with_spin_orbit_per_eV_per_atom": 0.36, "dimensions_of_bonding": 3, "is_polar": false, "nearest_neighbours_Å": {"Co–Si": 2.25, "Hf–Si": 2.68, "Zr–Si": 2.73}, "neighbours": {"Hf": "7 Si at 2.68 to 3.15 Å, 4 Co (3 at 2.82 and 1 at 2.92 Å), 1 Hf at 3.25 Å and 4 Zr (2 at 3.39, 1 at 3.40 and 1 at 3.52 Å)", "Zr": "6 Si (1 at 2.73, 2 at 2.78 and 3 at 2.84 Å), 2 Co at 3.10 Å, 3 Zr (1 at 3.23 and 2 at 3.33 Å) and 4 Hf (2 at 3.39, 1 at 3.40 and 1 at 3.52 Å)", "Co": "4 Si (2 at 2.25, 1 at 2.32 and 1 at 2.39 Å), 4 Hf (3 at 2.82 and 1 at 2.92 Å), 2 Co at 2.92 Å and 2 Zr at 3.10 Å", "Si1": "3 Co (2 at 2.25 and 1 at 2.32 Å), 1 Si at 2.47 Å, 1 Zr at 2.73 Å and 5 Hf (2 at 2.81, 2 at 2.83 and 1 at 3.15 Å)", "Si2": "1 Co at 2.39 Å, 1 Si at 2.46 Å, 2 Hf at 2.68 Å and 5 Zr (2 at 2.78 and 3 at 2.84 Å)"}, "lowest_mixture_of_other_formulas": [{"formula": "HfCoSi", "space_group": "Pnma", "share_of_atoms": 0.6, "formation_energy_eV_per_atom": -0.804, "structure_is_from": "the Materials Project"}, {"formula": "ZrSi", "space_group": "Cmcm", "share_of_atoms": 0.4, "formation_energy_eV_per_atom": -0.98, "structure_is_from": "the Materials Project"}], "energy_above_that_mixture_meV_per_atom": -3}, "notes_on_the_results": {"notes": ["The formation energy is relative to hcp Hf, ω-Zr (lower in r²SCAN than its usual form), ferromagnetic fcc Co (lower in r²SCAN than its usual form) and diamond Si."]}, "run_times": {"relaxation_and_ground_state": ["The learned potential PET-OMat, first guess at the structure, which DFT may not use (10 atoms): 9 s on 4 vCPUs (AMD EPYC).", "r²SCAN single point (10 atoms, 72 k-points, spin-polarised): 18 s on 4 vCPUs (AMD EPYC).", "r²SCAN relaxation, 2 runs (spin-polarised, 6 steps): 26 s (10 atoms, 288 k-points) and 51 s (20 atoms, 128 k-points) on 16 vCPUs (AMD EPYC).", "r²SCAN single point (10 atoms, 300 k-points, light settings): 15 s on 4 vCPUs (AMD EPYC).", "r²SCAN single point, 17 runs (spin-polarised): from 11 s (10 atoms, 300 k-points, light settings) to 94 s (40 atoms, 96 k-points, light settings) on 16 vCPUs (AMD EPYC), summing to 8.9 min.", "r²SCAN single point (10 atoms, 300 k-points, spin-polarised, light settings): 3.0 min on 16 vCPUs (AMD EPYC).", "r²SCAN single point with band energies (20 atoms, 270 k-points, bands at 216 k-points, spin-polarised): 1.8 min on 16 vCPUs (AMD EPYC).", "r²SCAN single point with density of states (20 atoms, 72 k-points, 576-point k-mesh for the density of states, spin-polarised): 43 s on 16 vCPUs (AMD EPYC).", "r²SCAN+SOC single point with density of states (20 atoms, 72 k-points, 576-point k-mesh for the density of states): 2.6 min on 16 vCPUs (AMD EPYC).", "Together these used 4.9 vCPU-hours."]}}